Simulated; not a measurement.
{"formula": "Si", "space_group": "Fd-3m", "property": "an insulator's quasiparticle gap, as photoemission measures it", "method": {"name": "G₀W₀, starting from the crystal as relaxed in r²SCAN", "program": "dft", "settings": {"start": "HSE06"}, "as_run": ["G₀W₀ from HSE06, by the DFT code, on the structure that r²SCAN relaxed in the DFT code, with the screening's full dependence on frequency and without spin–orbit coupling or phonons."], "by_quantity": ["band gap, least direct gap: G₀W₀ from HSE06"], "in_general": "One step of many-body perturbation theory corrects a starting functional's band edges for screened exchange and correlation. Excitons, phonons and spin–orbit coupling, which usually lower absorption edges, are left out. Started from r²SCAN it averaged 0.1 eV above 24 simple solids' measured gaps, and started from HSE06 0.3, scattering by 0.2. From r²SCAN, shallow filled d levels left gaps too narrow, by 1.4 eV in CuCl and 0.5 in ZnO, probably partly because our basis is incomplete. The DFT code calculates the quasiparticle levels. Our own scripts extrapolate them in plane waves and k-points, interpolate the corrections onto the crystal's denser bands, and for heavy atoms may estimate spin–orbit coupling from its effect in r²SCAN."}, "notes": ["G₀W₀ from HSE06, by the DFT code, on the structure that r²SCAN relaxed in the DFT code, with the screening's full dependence on frequency and without spin–orbit coupling or phonons."], "caution": "Some of these results are doubtful; see the notes after them.", "structure": {"origin_choice": 2, "cell": {"a": 5.444}, "sites": [["Si", "8a", 0.125, 0.125, 0.125]], "relaxed_in": "r²SCAN", "starting_structure": "a measured one from the Crystallography Open Database"}, "values": {"band_gap_by_G₀W₀_from_HSE06_in_eV": 1.45, "least_direct_gap_by_G₀W₀_from_HSE06_in_eV": 3.59, "excess_of_the_least_direct_gap_over_the_band_gap_by_G₀W₀_from_HSE06_in_eV": 2.14}, "notes_on_the_results": {"notes": ["Band gap by G₀W₀: 1.45 eV, indirect, from Γ to a point near k = (0.86, 0, 0). The least direct gap is 3.59 eV, at Γ. Here k is in the reciprocal axes of the conventional cell.", "In HSE06, G₀W₀'s two edge states lie 1.14 eV apart. With bare exact exchange in place of HSE06's exchange and correlation they would lie 5.7 eV apart, so screening takes back 4.2 eV. The quasiparticles' weights Z are 0.79 at the top and 0.80 at the bottom.", "Convergence: 512 k-points, with the screening and the empty bands cut off at 100 eV, give an unconverged 1.26 eV. Extrapolating the mesh, from 128 and 512 points, changes that by 0.00 eV. Extrapolating the basis, by runs with harder PAW files and cutoffs of up to 600 eV on a coarser mesh, from r²SCAN, changes it by +0.19 eV. An edge lies between the mesh's points, where the correction is interpolated. The numerical error is about ±0.06 eV, mostly from the basis."], "on_the_method": {"caveats": ["An edge lies between the mesh's points, where the correction is interpolated. The numerical error is about ±0.06 eV, mostly from the basis."], "uncertainty_of_the_calculation": {"band gap": "0.06 eV"}}}, "run_times": {"this_calculation": ["G₀W₀@HSE06 quasiparticle energies with their ground state, 2 runs (2 atoms, 96 bands, 100 eV screening cutoff): 15 s (128 k-points) and 75 s (8×8×8 k-mesh) on 4 vCPUs (Intel Xeon).", "G₀W₀@r²SCAN quasiparticle energies with their ground state, 4 runs (2 atoms, 2×2×2 k-mesh): from 1 s (96 bands, 100 eV screening cutoff) to 62 s (1,350 bands, 600 eV screening cutoff) on 4 vCPUs (Intel Xeon), summing to 97 s.", "r²SCAN single point with band energies (2 atoms, 8×8×8 k-mesh, bands at 24 k-points): 1 s on 4 vCPUs (Intel Xeon).", "Together these used 13 vCPU-minutes."]}}